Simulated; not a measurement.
{"formula": "LuSnSbO6", "space_group": "P312", "property": "effective masses", "method": {"name": "r²SCAN without spin–orbit coupling or phonons, as the bare bands' conductivity masses, averaged over each edge's carriers at 300 K", "program": "The DFT code and BoltzTraP2 26.3.1", "known_error": "We have no test on bands as narrow as its holes', whose masses depend strongly on the functional, and whose real carriers often hop as small polarons, while in our tests the electrons' masses of 12 semiconductors were 8% off HSE06's."}, "notes": ["A carrier's mass is the harmonic mean over directions.", "The distance to the next band is the least at one k-point, among the states within 0.1 eV of the edge.", "r²SCAN puts lutetium's filled 4f level too high, so it may form the valence top here or mix into it, where a real crystal's doesn't.", "Coordinates of k are in the reciprocal axes of the conventional cell.", "The remaining notes are on the crystal's structure and ground state.", "The gap in r²SCAN is typically 20 to 30% too narrow, by our tests."], "caution": "Some of these results are doubtful; see the notes after them.", "values": {"electron_mass_mₑ": 0.36, "electron_masses_by_direction_mₑ": {"in the ab plane": 0.34, "along c": 0.4}, "electron_density_of_states_mass_mₑ": 0.35, "effective_density_of_conduction_states_at_300_K_per_cm3": 5.2e+18, "conduction_bottom_at": "Γ", "distance_to_the_next_conduction_band_eV": 3.26, "hole_mass_mₑ": 5.0, "hole_masses_by_direction_mₑ": {"in the ab plane": 9.4, "along c": 2.6}, "hole_density_of_states_mass_mₑ": 18, "effective_density_of_valence_states_at_300_K_per_cm3": 1.9e+21, "valence_top_at": "near k = (0, 0, 0.46)", "distance_to_the_next_valence_band_eV": 0.0}, "structure": {"cell": {"a": 5.273, "c": 4.751}, "sites": [["Lu", "1a", 0, 0, 0], ["Sn", "1d", "1/3", "2/3", 0.5], ["Sb", "1f", "2/3", "1/3", 0.5], ["O", "6l", 0.3575, 0.0105, 0.2706]], "relaxed_in": "r²SCAN", "starting_structure": "a calculated one, made by putting other elements into a structure from the Materials Project or the Crystallography Open Database and relaxing it with the learned potential PET-OMat"}, "ground_state": {"method": "r²SCAN", "program": "dft", "energy_above_hull_meV_per_atom": 31, "magnetic_order": "none"}, "notes_on_the_results": {"notes": ["HSE06 puts the valence top near k = (0.25, 0, 0), so the holes' masses may differ from these."]}, "run_times": {"this_property": ["r²SCAN single point with band energies, 2 runs (9 atoms, 96 k-points): 16 s (bands at 70 k-points) and 31 s (bands at 220 k-points) on 4 vCPUs (Intel Xeon).", "r²SCAN single point with band energies, 3 runs (9 atoms, 96 k-points): from 5 s (bands at 320 k-points) to 13 s (bands at 291 k-points) on 16 vCPUs, summing to 26 s.", "BoltzTraP2, band interpolation and Boltzmann transport (9 atoms, 5 bands, 541 irreducible k-points): 16 s on 4 vCPUs (Intel Xeon).", "Together these used 11 vCPU-minutes."]}}